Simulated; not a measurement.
{"formula": "C13H10Ag3As2NO5", "space_group": "P-1", "property": "band gap", "method": {"name": "HSE06, without phonons or spin–orbit coupling, but for the values that name the coupling", "program": "dft", "known_error": "In our tests on 80 compounds of Cu or Ag, HSE06 missed the measured gap by 0.35 eV on average, and was usually too narrow."}, "notes": ["Coordinates of k are in the reciprocal axes of the conventional cell."], "values": {"band_gap_eV": 3.53, "gap_type": "direct", "valence_top_at": "zone-boundary point k = (0, 0.5, 0)", "conduction_bottom_at": "zone-boundary point k = (0, 0.5, 0)", "least_direct_gap_eV": 3.53, "band_gap_with_spin_orbit_eV": 3.51}, "structure": {"cell": {"a": 5.743, "b": 10.853, "c": 12.7, "alpha": 86.5, "beta": 86.09, "gamma": 85.18}, "sites": [["Ag", "2i", 0.1597, 0.2707, 0.1258], ["Ag", "2i", 0.2785, 0.9876, 0.0593], ["Ag", "2i", 0.3146, 0.7172, 0.9697], ["C", "2i", 0.0464, 0.6427, 0.2734], ["C", "2i", 0.0601, 0.5599, 0.663], ["C", "2i", 0.0926, 0.5336, 0.3341], ["C", "2i", 0.1568, 0.3424, 0.7814], ["C", "2i", 0.1555, 0.881, 0.5558], ["C", "2i", 0.2184, 0.8395, 0.4558], ["C", "2i", 0.2303, 0.4431, 0.074], ["C", "2i", 0.2584, 0.5452, 0.7212], ["C", "2i", 0.3094, 0.4354, 0.7802], ["C", "2i", 0.3198, 0.8699, 0.6321], ["C", "2i", 0.3947, 0.2271, 0.489], ["C", "2i", 0.4423, 0.7841, 0.4341], ["C", "2i", 0.4539, 0.1829, 0.3893], ["As", "2i", 0.2161, 0.9252, 0.7683], ["As", "2i", 0.2501, 0.1879, 0.852], ["O", "2i", 0.0659, 0.1022, 0.2076], ["O", "2i", 0.0809, 0.139, 0.9564], ["O", "2i", 0.2141, 0.0873, 0.7489], ["O", "2i", 0.3981, 0.876, 0.862], ["O", "2i", 0.4656, 0.8154, 0.1294], ["N", "2i", 0.2494, 0.545, 0.0438], ["H", "2i", 0.0251, 0.645, 0.6156], ["H", "2i", -0.0204, 0.9211, 0.5748], ["H", "2i", 0.0923, 0.8497, 0.3954], ["H", "2i", 0.1677, 0.7145, 0.2668], ["H", "2i", 0.2487, 0.521, 0.3784], ["H", "2i", 0.2207, 0.2702, 0.5078], ["H", "2i", 0.3759, 0.6186, 0.72], ["H", "2i", 0.3278, 0.1896, 0.3288], ["H", "2i", 0.4654, 0.4226, 0.8243], ["H", "2i", 0.4911, 0.7499, 0.3567]], "relaxed_in": "r²SCAN+rVV10", "starting_structure": "a measured one from the Crystallography Open Database"}, "ground_state": {"method": "r²SCAN+rVV10", "program": "dft", "energy_above_hull_meV_per_atom": 316, "band_gap_eV": 2.42, "magnetic_order": "none"}, "notes_on_the_results": {"notes": ["The gap with spin–orbit coupling is HSE06's, less the 0.02 eV that the coupling takes from the gap in r²SCAN on this structure.", "The remaining notes are on the crystal's structure and ground state.", "Its volume ends 6% smaller than in the measured structure from which it began. The calculation leaves out thermal and zero-point expansion."]}, "run_times": {"this_property": ["HSE06 single point with band energies (68 atoms, 12 k-points, bands at 4 k-points): 52 s on 32 vCPUs (Intel Xeon).", "r²SCAN single point, 2 runs (68 atoms): 15 s (16 k-points) and 30 s (60 k-points) on 16 vCPUs (AMD EPYC).", "r²SCAN single point with band energies, 2 runs (68 atoms, 16 k-points): 26 s (bands at 24 k-points) and 43 s (bands at 59 k-points) on 16 vCPUs (AMD EPYC).", "r²SCAN+SOC single point with band energies (68 atoms, 16 k-points, with a search for the band edges over many further k-points): 54 s on 16 vCPUs (AMD EPYC).", "Together these used 73 vCPU-minutes.", "Of these, the runs added for a study of the band edges with spin–orbit coupling (methods run: r²SCAN, r²SCAN+SOC) used 45 vCPU-minutes.", "A calculation may also rest on runs that weren't added for it."]}}